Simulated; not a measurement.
{"material": "ScAu on GaSb(001)", "family": "metallic compounds on III–V and II–VI semiconductors", "design": {"semiconductor": "GaSb", "face": "(001)", "contact": "ScAu"}, "name": "ScAu on GaSb(001)", "semiconductor": "GaSb", "semiconductor_face": "(001)", "contact": "ScAu", "contact_structure": "relaxed from COD 1510291", "contact_space_group": "Pm-3m", "spin": "none, so any magnetic order is left out", "terminating_element": null, "segregated_element": null, "method": "Periodic cells of alternating semiconductor and contact, each with two interfaces and its own orientation of the contact, which takes the strain. The learned potential PET-MAD chose each cell's endings and arrangement. Our DFT code then relaxed all but the semiconductor's middle in r²SCAN (PAW, 480 eV). A barrier joins r²SCAN's Fermi level to the bulk's HSE06 band edges through the electrostatic potential in that middle, with spin–orbit coupling in the valence edge. It and the interface energy are means of the cell's two interfaces. The interface energy is against the bulk semiconductor and the strained contact, whose strain energy is the learned potential's, at the chemical potentials given, which are in the middle of any range that is left free, and against the pure element for any added atoms. That with no reservoir has each cell at the potentials that favour it least, of those that the two crystals allow. A relaxation has settled once its forces are under 0.12 eV/Å and the next step promises under 0.03 eV, or once they are under 0.35 eV/Å and two steps have gained under 0.03 eV.", "check_against_measurements": {"summary": "This method failed its comparison with measurements on such contacts. Against 47 published barriers of cleanly laid contacts on III–V crystals, nearly all pure metals and two on an antimony-covered face, it was 0.30 eV off (root mean square), and 0.19 eV too low on average. The difference between two contacts on one crystal was 0.22 eV off, which is worse than the 0.17 eV of predicting none, though the difference between two semiconductors under one metal did beat that. These compounds, the ordered alloys and interface energies are unchecked. So these values are this method's, and aren't known to be a real contact's.", "properties": {}}, "notes": ["every interface is clean and at 0 K; the search lets the outer 3 to 4 Å of each crystal mix, which for a reactive metal can take up most or all of the contact, as that may be only 11 Å thick", "the search is short and can miss the lowest arrangement, and the barriers have no image lowering or band bending", "the k-mesh is shifted to leave out the zone's centre, so states at a band's very edge aren't sampled; a negative barrier means that the Fermi level lies in the band, and its size is rough", "VASP supplied the band edges' small steps from the k-mesh to the true extrema, and the spin–orbit shift"], "caution": "Some of these results are doubtful; see the notes after them.", "electron_barrier_eV": 0.39, "hole_barrier_eV": 0.14, "hse06_band_gap_eV": 0.54, "interface_energy_J_per_m2": 0.22, "interface_energy_with_no_reservoir_J_per_m2": 0.87, "values_are": "means over the cells", "cells_without_a_result": 0, "barrier_standard_error_eV": 0.1, "barrier_standard_error_is": "from the difference between a cell's two interfaces", "chemical_potentials_against_the_elements_eV": {"Ga": -0.23, "Sb": -0.23, "Sc": -0.88, "Au": -0.88}, "cells": [{"contact_face": "(100)", "contact_strains_percent": [1.3, 1.3], "area_angstrom2": 94.0, "formula": "Au32Ga41Sb46Sc41", "electron_barrier_eV": 0.48, "hole_barrier_eV": 0.05, "interface_energy_J_per_m2": 0.33, "rough_electron_barriers_at_the_semiconductors_upper_and_lower_faces_from_the_field_in_its_middle_eV": [0.34, 0.63], "depth_of_the_deepest_atom_whose_bonding_differs_from_the_bulks_angstrom": 4.6, "k_mesh": [4, 4, 1], "largest_force_eV_per_angstrom": 0.068, "relaxation_settled": true, "thickest_mixed_layer_angstrom": 4.5, "contact_atoms": 73, "contact_atoms_over_3.6_angstrom_from_the_semiconductors": 39, "structure_from_the_learned_potential": {"lattice_angstrom": [[4.336, 8.672, 0.0], [-8.672, 4.336, 0.0], [-3.769, -1.366, 41.378]], "species": ["Au", "Au", "Au", "Au", "Au", "Au", "Au", "Au", "Sb", "Sc", "Sc", "Sc", "Sc", "Sc", "Sc", "Sc", "Ga", "Sb", "Sb", "Ga", "Sb", "Sb", "Sb", "Ga", "Ga", "Sc", "Ga", "Ga", "Sb", "Sb", "Sb", "Sb", "Sb", "Ga", "Ga", "Ga", "Ga", "Ga", "Sb", "Sb", "Sb", "Sb", "Sb", "Ga", "Ga", "Ga", "Ga", "Ga", "Sb", "Sb", "Sb", "Sb", "Sb", "Ga", "Ga", "Ga", "Ga", "Ga", "Sb", "Sb", "Sb", "Sb", "Sb", "Ga", "Ga", "Ga", "Ga", "Ga", "Sb", "Sb", "Sb", "Sb", "Sb", "Ga", "Ga", "Ga", "Ga", "Ga", "Sb", "Sb", "Sb", "Sb", "Sb", "Ga", "Ga", "Ga", "Ga", "Ga", "Sb", "Sb", "Sb", "Sb", "Sb", "Sc", "Sc", "Sc", "Ga", "Sb", "Sb", "Ga", "Ga", "Sb", "Ga", "Ga", "Sc", "Sc", "Sc", "Sc", "Sc", "Sc", "Sb", "Sb", "Au", "Au", "Au", "Au", "Au", "Au", "Au", "Au", "Sc", "Sc", "Sc", "Sc", "Sc", "Sc", "Sc", "Sc", "Au", "Au", "Au", "Au", "Au", "Au", "Au", "Au", "Sc", "Sc", "Sc", "Sc", "Sc", "Sc", "Sc", "Sc", "Au", "Au", "Au", "Au", "Au", "Au", "Au", "Au", "Sc", "Sc", "Sc", "Sc", "Sc", "Sc", "Sc", "Sc"], "cartesian_positions_angstrom": [[-3.275, 7.913, -16.849], [0.401, 9.189, -16.852], [-4.473, 11.698, -16.787], [1.289, 6.274, -16.772], [-5.142, 4.153, -16.781], [-0.902, 1.74, -16.56], [-2.072, 5.035, -16.536], [-6.274, 6.926, -16.587], [-1.961, 10.695, -15.146], [0.706, 4.206, -15.041], [-3.331, 2.654, -15.008], [-4.685, 9.473, -14.892], [-7.471, 4.713, -14.779], [-1.282, 7.793, -14.832], [2.091, 8.184, -14.728], [-4.353, 5.935, -14.662], [-1.821, 4.752, -13.901], [-0.757, 2.135, -13.629], [-4.72, 11.567, -12.858], [-6.263, 7.599, -12.937], [0.2, 6.249, -12.809], [-3.429, 7.919, -12.795], [0.429, 9.594, -12.675], [-5.93, 5.027, -12.357], [-3.717, 3.82, -12.377], [-2.136, 10.693, -12.167], [-1.862, 6.653, -10.984], [2.214, 6.619, -10.937], [-6.397, 8.466, -10.168], [-2.28, 4.208, -10.094], [-6.494, 4.078, -9.965], [2.072, 9.03, -9.956], [-2.029, 8.972, -9.768], [0.062, 4.243, -8.605], [-0.029, 0.031, -8.505], [-4.313, 8.641, -8.462], [-4.351, 4.351, -8.442], [0.09, 8.725, -8.263], [0.01, 10.908, -6.818], [-4.335, 6.504, -6.896], [-4.359, 10.846, -6.936], [0.004, 2.165, -6.919], [0.005, 6.435, -6.946], [2.168, 6.504, -5.366], [-2.168, 2.168, -5.366], [-2.168, 6.504, -5.366], [-2.168, 10.84, -5.366], [-6.504, 6.504, -5.366], [2.168, 8.672, -3.833], [-2.168, 4.336, -3.833], [-2.168, 8.672, -3.833], [-6.504, 4.336, -3.833], [-6.504, 8.672, -3.833], [-4.336, 8.672, -2.3], [0.0, 0.0, -2.3], [0.0, 4.336, -2.3], [0.0, 8.672, -2.3], [-4.336, 4.336, -2.3], [-4.336, 10.84, -0.766], [0.0, 2.168, -0.766], [0.0, 6.504, -0.766], [0.0, 10.84, -0.766], [-4.336, 6.504, -0.766], [-2.168, 6.504, 0.766], [-2.168, 10.84, 0.766], [-6.504, 6.504, 0.766], [2.168, 6.504, 0.766], [-2.168, 2.168, 0.766], [-2.168, 8.672, 2.3], [-6.504, 4.336, 2.3], [-6.504, 8.672, 2.3], [2.168, 8.672, 2.3], [-2.168, 4.336, 2.3], [0.0, 4.336, 3.833], [0.0, 8.672, 3.833], [-4.336, 4.336, 3.833], [-4.336, 8.672, 3.833], [0.0, 0.0, 3.833], [0.0, 6.504, 5.366], [0.0, 10.84, 5.366], [-4.336, 6.504, 5.366], [-4.336, 10.84, 5.366], [0.0, 2.168, 5.366], [-6.448, 6.612, 6.903], [2.176, 6.415, 6.854], [-2.22, 2.216, 6.899], [-2.149, 6.475, 6.986], [-2.224, 10.735, 6.971], [2.647, 8.683, 8.177], [-6.052, 4.302, 8.336], [-2.794, 8.567, 8.541], [-1.821, 4.33, 8.583], [-6.21, 8.76, 8.641], [0.325, 2.048, 9.0], [-4.014, 2.988, 10.312], [1.748, 7.405, 10.519], [0.406, 4.84, 10.577], [-0.791, 8.912, 10.602], [-4.192, 10.869, 10.864], [-6.493, 4.447, 10.914], [-2.535, 5.187, 11.163], [-1.636, 1.476, 11.151], [-3.577, 7.891, 11.437], [-6.878, 7.001, 11.513], [-1.082, 6.921, 12.778], [-2.218, 10.334, 12.836], [-4.734, 5.69, 12.876], [-0.683, 3.572, 12.931], [-8.473, 4.505, 12.954], [-5.74, 9.196, 12.959], [-3.808, 2.794, 13.298], [1.711, 7.652, 13.406], [-7.013, 6.847, 14.361], [-3.429, 8.018, 14.337], [0.583, 5.393, 14.79], [-2.433, 5.067, 14.74], [-6.142, 3.858, 14.776], [-4.439, 11.01, 14.888], [-0.537, 9.029, 14.858], [-1.318, 1.597, 14.98], [-5.787, 8.937, 16.311], [-4.75, 5.912, 16.246], [-1.461, 6.934, 16.378], [-0.383, 3.613, 16.527], [-7.983, 4.805, 16.448], [-2.502, 10.102, 16.434], [-3.667, 2.654, 16.266], [1.841, 7.926, 16.282], [-4.778, 11.237, 17.979], [-3.667, 7.905, 18.076], [-0.202, 9.07, 17.998], [0.77, 5.903, 17.945], [-6.809, 6.855, 18.149], [-5.736, 3.73, 17.978], [-2.665, 4.78, 17.968], [-1.587, 1.355, 18.09], [-5.817, 9.076, 19.705], [-4.701, 5.808, 19.775], [-1.436, 6.875, 19.683], [-0.375, 3.65, 19.75], [-7.993, 4.692, 19.719], [-2.585, 10.135, 19.686], [-3.607, 2.601, 19.649], [1.809, 7.908, 19.766], [-4.798, 11.015, 21.534], [-3.773, 8.047, 21.438], [-0.361, 9.143, 21.206], [0.809, 5.649, 21.52], [-6.862, 6.988, 21.411], [-5.746, 3.552, 21.304], [-2.521, 4.67, 21.428], [-1.528, 1.533, 21.393], [-5.828, 8.971, 23.303], [-4.711, 5.715, 23.092], [-1.411, 6.985, 22.908], [-0.465, 3.571, 23.175], [-7.95, 4.64, 22.919], [-2.462, 10.159, 23.06], [-3.661, 2.521, 23.116], [1.77, 8.009, 23.069]]}, "structure_relaxed_in_r2scan": {"lattice_angstrom": [[4.336, 8.672, 0.0], [-8.672, 4.336, 0.0], [-3.758, -1.337, 41.343]], "species": ["Au", "Au", "Au", "Au", "Au", "Au", "Au", "Au", "Sb", "Sc", "Sc", "Sc", "Sc", "Sc", "Sc", "Sc", "Ga", "Sb", "Sb", "Ga", "Sb", "Sb", "Sb", "Ga", "Ga", "Sc", "Ga", "Ga", "Sb", "Sb", "Sb", "Sb", "Sb", "Ga", "Ga", "Ga", "Ga", "Ga", "Sb", "Sb", "Sb", "Sb", "Sb", "Ga", "Ga", "Ga", "Ga", "Ga", "Sb", "Sb", "Sb", "Sb", "Sb", "Ga", "Ga", "Ga", "Ga", "Ga", "Sb", "Sb", "Sb", "Sb", "Sb", "Ga", "Ga", "Ga", "Ga", "Ga", "Sb", "Sb", "Sb", "Sb", "Sb", "Ga", "Ga", "Ga", "Ga", "Ga", "Sb", "Sb", "Sb", "Sb", "Sb", "Ga", "Ga", "Ga", "Ga", "Ga", "Sb", "Sb", "Sb", "Sb", "Sb", "Sc", "Sc", "Sc", "Ga", "Sb", "Sb", "Ga", "Ga", "Sb", "Ga", "Ga", "Sc", "Sc", "Sc", "Sc", "Sc", "Sc", "Sb", "Sb", "Au", "Au", "Au", "Au", "Au", "Au", "Au", "Au", "Sc", "Sc", "Sc", "Sc", "Sc", "Sc", "Sc", "Sc", "Au", "Au", "Au", "Au", "Au", "Au", "Au", "Au", "Sc", "Sc", "Sc", "Sc", "Sc", "Sc", "Sc", "Sc", "Au", "Au", "Au", "Au", "Au", "Au", "Au", "Au", "Sc", "Sc", "Sc", "Sc", "Sc", "Sc", "Sc", "Sc"], "cartesian_positions_angstrom": [[-3.276, 7.88, -16.822], [0.374, 9.165, -16.826], [-4.463, 11.659, -16.771], [1.304, 6.24, -16.8], [-5.167, 4.137, -16.729], [-0.804, 1.74, -16.521], [-2.096, 4.974, -16.528], [-6.316, 6.9, -16.632], [-1.965, 10.675, -15.129], [0.685, 4.196, -15.059], [-3.328, 2.615, -15.022], [-4.685, 9.457, -14.895], [-7.458, 4.699, -14.782], [-1.31, 7.815, -14.752], [2.113, 8.144, -14.777], [-4.352, 5.969, -14.706], [-1.838, 4.743, -13.905], [-0.778, 2.116, -13.588], [-4.718, 11.566, -12.862], [-6.288, 7.629, -12.889], [0.243, 6.206, -12.836], [-3.457, 7.906, -12.766], [0.405, 9.594, -12.69], [-5.928, 5.086, -12.361], [-3.742, 3.805, -12.393], [-2.152, 10.704, -12.113], [-1.814, 6.63, -11.006], [2.183, 6.644, -10.931], [-6.387, 8.478, -10.164], [-2.292, 4.189, -10.104], [-6.514, 4.095, -9.977], [2.055, 9.047, -9.941], [-2.01, 8.935, -9.764], [0.053, 4.249, -8.608], [-0.035, 0.05, -8.491], [-4.297, 8.639, -8.454], [-4.365, 4.368, -8.449], [0.09, 8.744, -8.224], [0.009, 10.932, -6.813], [-4.337, 6.505, -6.889], [-4.359, 10.853, -6.939], [0.004, 2.18, -6.914], [0.005, 6.436, -6.946], [2.168, 6.504, -5.366], [-2.168, 2.168, -5.366], [-2.168, 6.504, -5.366], [-2.168, 10.84, -5.366], [-6.504, 6.504, -5.366], [2.168, 8.672, -3.833], [-2.168, 4.336, -3.833], [-2.168, 8.672, -3.833], [-6.504, 4.336, -3.833], [-6.504, 8.672, -3.833], [-4.336, 8.672, -2.3], [0.0, 0.0, -2.3], [0.0, 4.336, -2.3], [0.0, 8.672, -2.3], [-4.336, 4.336, -2.3], [-4.336, 10.84, -0.766], [0.0, 2.168, -0.766], [0.0, 6.504, -0.766], [0.0, 10.84, -0.766], [-4.336, 6.504, -0.766], [-2.168, 6.504, 0.766], [-2.168, 10.84, 0.766], [-6.504, 6.504, 0.766], [2.168, 6.504, 0.766], [-2.168, 2.168, 0.766], [-2.168, 8.672, 2.3], [-6.504, 4.336, 2.3], [-6.504, 8.672, 2.3], [2.168, 8.672, 2.3], [-2.168, 4.336, 2.3], [0.0, 4.336, 3.833], [0.0, 8.672, 3.833], [-4.336, 4.336, 3.833], [-4.336, 8.672, 3.833], [0.0, 0.0, 3.833], [0.0, 6.504, 5.366], [0.0, 10.84, 5.366], [-4.336, 6.504, 5.366], [-4.336, 10.84, 5.366], [0.0, 2.168, 5.366], [-6.441, 6.636, 6.899], [2.167, 6.387, 6.835], [-2.201, 2.204, 6.87], [-2.14, 6.482, 6.982], [-2.222, 10.731, 6.976], [2.57, 8.654, 8.144], [-6.027, 4.315, 8.315], [-2.775, 8.555, 8.567], [-1.847, 4.314, 8.587], [-6.211, 8.767, 8.646], [0.26, 1.98, 8.98], [-4.014, 3.011, 10.363], [1.787, 7.425, 10.523], [0.414, 4.793, 10.537], [-0.78, 8.897, 10.628], [-4.164, 10.915, 10.903], [-6.461, 4.466, 10.879], [-2.527, 5.209, 11.171], [-1.627, 1.504, 11.228], [-3.516, 7.883, 11.432], [-7.003, 6.928, 11.544], [-1.062, 6.948, 12.825], [-2.177, 10.357, 12.872], [-4.724, 5.681, 12.871], [-0.672, 3.596, 12.97], [-8.436, 4.526, 12.978], [-5.743, 9.236, 12.899], [-3.805, 2.822, 13.383], [1.728, 7.648, 13.459], [-6.887, 6.942, 14.358], [-3.49, 8.008, 14.354], [0.577, 5.412, 14.818], [-2.44, 5.095, 14.754], [-6.145, 3.844, 14.83], [-4.449, 11.014, 14.889], [-0.513, 9.041, 14.88], [-1.39, 1.588, 14.945], [-5.792, 8.95, 16.316], [-4.766, 5.912, 16.288], [-1.467, 6.956, 16.392], [-0.392, 3.598, 16.502], [-8.014, 4.831, 16.433], [-2.511, 10.107, 16.429], [-3.678, 2.669, 16.335], [1.835, 7.924, 16.345], [-4.72, 11.255, 17.967], [-3.664, 7.92, 18.095], [-0.214, 9.105, 18.011], [0.72, 5.871, 17.928], [-6.835, 6.861, 18.192], [-5.81, 3.711, 17.963], [-2.609, 4.79, 17.943], [-1.601, 1.369, 18.11], [-5.826, 9.086, 19.7], [-4.695, 5.797, 19.752], [-1.435, 6.885, 19.683], [-0.39, 3.659, 19.737], [-8.002, 4.697, 19.709], [-2.593, 10.14, 19.699], [-3.606, 2.631, 19.669], [1.807, 7.895, 19.745], [-4.778, 11.007, 21.55], [-3.765, 8.024, 21.401], [-0.37, 9.145, 21.191], [0.778, 5.63, 21.522], [-6.876, 6.968, 21.372], [-5.766, 3.561, 21.299], [-2.492, 4.748, 21.43], [-1.501, 1.509, 21.392], [-5.832, 8.954, 23.264], [-4.724, 5.715, 23.076], [-1.405, 7.007, 22.922], [-0.459, 3.564, 23.148], [-7.959, 4.634, 22.916], [-2.458, 10.154, 23.044], [-3.647, 2.546, 23.077], [1.762, 7.986, 23.024]]}}, {"contact_face": "(100)", "contact_strains_percent": [-4.5, -4.5], "area_angstrom2": 94.0, "formula": "Au36Ga41Sb44Sc48", "electron_barrier_eV": 0.32, "hole_barrier_eV": 0.22, "interface_energy_J_per_m2": 0.11, "rough_electron_barriers_at_the_semiconductors_upper_and_lower_faces_from_the_field_in_its_middle_eV": [0.47, 0.18], "depth_of_the_deepest_atom_whose_bonding_differs_from_the_bulks_angstrom": 4.6, "k_mesh": [4, 4, 1], "largest_force_eV_per_angstrom": 0.092, "relaxation_settled": true, "thickest_mixed_layer_angstrom": 4.7, "contact_atoms": 84, "contact_atoms_over_3.6_angstrom_from_the_semiconductors": 52, "structure_from_the_learned_potential": {"lattice_angstrom": [[4.336, 8.672, 0.0], [-8.672, 4.336, 0.0], [-4.133, 2.448, 42.808]], "species": ["Au", "Au", "Au", "Au", "Au", "Au", "Au", "Au", "Au", "Sc", "Sc", "Sc", "Sc", "Sc", "Sc", "Sc", "Sb", "Ga", "Sb", "Sb", "Ga", "Ga", "Sb", "Sc", "Sb", "Sc", "Ga", "Sc", "Ga", "Sb", "Sc", "Sb", "Sb", "Sb", "Sb", "Ga", "Ga", "Ga", "Ga", "Ga", "Sb", "Sb", "Sb", "Sb", "Sb", "Ga", "Ga", "Ga", "Ga", "Ga", "Sb", "Sb", "Sb", "Sb", "Sb", "Ga", "Ga", "Ga", "Ga", "Ga", "Sb", "Sb", "Sb", "Sb", "Sb", "Ga", "Ga", "Ga", "Ga", "Ga", "Sb", "Sb", "Sb", "Sb", "Sb", "Ga", "Ga", "Ga", "Ga", "Ga", "Sb", "Sb", "Sb", "Sb", "Sb", "Ga", "Ga", "Ga", "Ga", "Ga", "Sb", "Sb", "Sb", "Sb", "Sb", "Sc", "Ga", "Ga", "Sc", "Sc", "Ga", "Sb", "Ga", "Sb", "Sb", "Ga", "Ga", "Sc", "Sc", "Sc", "Sc", "Sc", "Sc", "Sc", "Sb", "Au", "Au", "Au", "Au", "Au", "Au", "Au", "Au", "Au", "Sc", "Sc", "Sc", "Sc", "Sc", "Sc", "Sc", "Sc", "Sc", "Au", "Au", "Au", "Au", "Au", "Au", "Au", "Au", "Au", "Sc", "Sc", "Sc", "Sc", "Sc", "Sc", "Sc", "Sc", "Sc", "Au", "Au", "Au", "Au", "Au", "Au", "Au", "Au", "Au", "Sc", "Sc", "Sc", "Sc", "Sc", "Sc", "Sc", "Sc", "Sc"], "cartesian_positions_angstrom": [[-4.811, 6.312, -17.208], [3.25, 8.986, -17.18], [-0.649, 7.59, -17.139], [0.703, 10.411, -17.263], [-1.972, 11.596, -17.255], [0.584, 3.466, -17.079], [2.251, 6.149, -16.853], [-3.655, 9.143, -16.795], [-2.261, 4.578, -16.625], [-2.849, 6.917, -15.307], [-4.007, 11.627, -15.44], [0.061, 5.414, -15.126], [-1.149, 9.705, -15.193], [-1.761, 2.322, -15.196], [-4.907, 4.324, -15.168], [-5.867, 8.078, -15.076], [-7.627, 5.686, -14.929], [-3.587, 9.253, -13.788], [2.683, 6.429, -13.631], [-0.825, 7.402, -13.281], [0.098, 3.268, -13.099], [-2.292, 11.486, -13.157], [-3.805, 2.177, -13.104], [-2.255, 4.641, -12.943], [-4.56, 6.465, -12.873], [-0.672, 0.517, -12.382], [-6.898, 6.643, -11.507], [0.811, 5.852, -11.555], [-2.425, 6.848, -11.147], [-6.964, 4.053, -10.677], [-4.366, 2.447, -10.212], [1.821, 8.54, -10.19], [-1.911, 4.354, -10.086], [-2.258, 9.088, -9.891], [-6.329, 8.614, -9.83], [-4.399, 4.558, -8.608], [4.071, 8.581, -8.686], [-0.117, 8.626, -8.354], [0.146, 4.29, -8.373], [-4.253, 8.739, -8.244], [0.016, 10.911, -6.953], [-4.32, 6.518, -6.862], [-4.358, 10.945, -6.883], [-0.016, 2.057, -6.981], [-0.003, 6.466, -6.866], [2.168, 6.504, -5.366], [-2.168, 2.168, -5.366], [-2.168, 6.504, -5.366], [-2.168, 10.84, -5.366], [-6.504, 6.504, -5.366], [2.168, 8.672, -3.833], [-2.168, 4.336, -3.833], [-2.168, 8.672, -3.833], [-6.504, 4.336, -3.833], [-6.504, 8.672, -3.833], [-4.336, 8.672, -2.3], [0.0, 0.0, -2.3], [0.0, 4.336, -2.3], [0.0, 8.672, -2.3], [-4.336, 4.336, -2.3], [-4.336, 10.84, -0.766], [0.0, 2.168, -0.766], [0.0, 6.504, -0.766], [0.0, 10.84, -0.766], [-4.336, 6.504, -0.766], [-2.168, 6.504, 0.766], [-2.168, 10.84, 0.766], [-6.504, 6.504, 0.766], [2.168, 6.504, 0.766], [-2.168, 2.168, 0.766], [-2.168, 8.672, 2.3], [-6.504, 4.336, 2.3], [-6.504, 8.672, 2.3], [2.168, 8.672, 2.3], [-2.168, 4.336, 2.3], [0.0, 4.336, 3.833], [0.0, 8.672, 3.833], [-4.336, 4.336, 3.833], [-4.336, 8.672, 3.833], [0.0, 0.0, 3.833], [0.0, 6.504, 5.366], [0.0, 10.84, 5.366], [-4.336, 6.504, 5.366], [-4.336, 10.84, 5.366], [0.0, 2.168, 5.366], [-6.558, 6.438, 6.923], [2.161, 6.492, 6.83], [-2.187, 2.099, 6.983], [-2.13, 6.556, 6.931], [-2.144, 10.787, 6.889], [2.027, 4.402, 8.41], [2.118, 8.538, 8.481], [-2.033, 8.697, 8.52], [-2.319, 4.417, 8.508], [-6.4, 4.153, 8.592], [-4.547, 6.494, 8.946], [-4.324, 9.406, 9.797], [-4.332, 11.959, 9.825], [-0.213, 4.24, 10.476], [0.117, 9.189, 10.576], [-5.166, 3.259, 11.112], [-1.562, 1.736, 11.143], [-3.075, 5.069, 11.157], [-6.615, 6.8, 11.134], [1.039, 6.584, 11.391], [-3.824, 7.59, 11.49], [-7.571, 4.31, 11.947], [-2.908, 10.393, 12.728], [-1.43, 6.407, 13.159], [2.693, 8.202, 13.162], [-2.878, 3.149, 13.266], [2.222, 4.69, 13.208], [-5.237, 5.401, 13.261], [0.22, 2.221, 13.397], [-0.316, 9.238, 13.558], [-3.732, 7.99, 14.011], [-7.664, 4.128, 14.668], [-0.546, 4.359, 14.934], [-4.866, 10.372, 14.97], [-5.009, 2.973, 15.104], [0.903, 6.919, 15.073], [-3.28, 5.484, 15.244], [-1.704, 1.414, 15.319], [-6.464, 7.069, 15.323], [-4.133, 7.883, 16.771], [-1.252, 6.472, 16.826], [1.694, 5.017, 16.809], [-5.648, 4.907, 16.842], [-2.678, 3.471, 16.891], [0.232, 2.05, 17.016], [-2.739, 10.698, 16.721], [0.181, 9.273, 16.596], [3.135, 7.849, 16.867], [-4.818, 10.002, 18.727], [-1.919, 8.632, 18.525], [0.898, 7.191, 18.693], [-6.224, 7.153, 18.655], [-3.464, 5.675, 18.532], [-0.484, 4.322, 18.512], [-7.714, 4.15, 18.685], [-4.876, 2.708, 18.589], [-2.117, 1.264, 18.573], [-4.092, 7.771, 20.402], [-1.291, 6.348, 20.376], [1.597, 4.945, 20.384], [-5.523, 4.94, 20.417], [-2.652, 3.51, 20.418], [0.156, 2.101, 20.421], [-2.626, 10.739, 20.449], [0.221, 9.335, 20.47], [3.081, 7.899, 20.432], [-4.852, 9.94, 22.03], [-1.967, 8.479, 22.126], [0.831, 7.077, 22.12], [-6.318, 7.149, 22.154], [-3.313, 5.584, 22.341], [-0.587, 4.267, 22.355], [-7.736, 4.321, 22.166], [-4.691, 2.87, 22.303], [-1.94, 1.516, 22.381], [-4.151, 7.878, 24.01], [-1.242, 6.512, 24.108], [1.747, 5.011, 23.958], [-5.584, 5.029, 23.968], [-2.701, 3.488, 24.484], [0.289, 2.129, 24.063], [-2.699, 10.675, 23.854], [0.205, 9.27, 23.98], [3.082, 7.755, 23.816]]}, "structure_relaxed_in_r2scan": {"lattice_angstrom": [[4.336, 8.672, 0.0], [-8.672, 4.336, 0.0], [-4.129, 2.45, 42.765]], "species": ["Au", "Au", "Au", "Au", "Au", "Au", "Au", "Au", "Au", "Sc", "Sc", "Sc", "Sc", "Sc", "Sc", "Sc", "Sb", "Ga", "Sb", "Sb", "Ga", "Ga", "Sb", "Sc", "Sb", "Sc", "Ga", "Sc", "Ga", "Sb", "Sc", "Sb", "Sb", "Sb", "Sb", "Ga", "Ga", "Ga", "Ga", "Ga", "Sb", "Sb", "Sb", "Sb", "Sb", "Ga", "Ga", "Ga", "Ga", "Ga", "Sb", "Sb", "Sb", "Sb", "Sb", "Ga", "Ga", "Ga", "Ga", "Ga", "Sb", "Sb", "Sb", "Sb", "Sb", "Ga", "Ga", "Ga", "Ga", "Ga", "Sb", "Sb", "Sb", "Sb", "Sb", "Ga", "Ga", "Ga", "Ga", "Ga", "Sb", "Sb", "Sb", "Sb", "Sb", "Ga", "Ga", "Ga", "Ga", "Ga", "Sb", "Sb", "Sb", "Sb", "Sb", "Sc", "Ga", "Ga", "Sc", "Sc", "Ga", "Sb", "Ga", "Sb", "Sb", "Ga", "Ga", "Sc", "Sc", "Sc", "Sc", "Sc", "Sc", "Sc", "Sb", "Au", "Au", "Au", "Au", "Au", "Au", "Au", "Au", "Au", "Sc", "Sc", "Sc", "Sc", "Sc", "Sc", "Sc", "Sc", "Sc", "Au", "Au", "Au", "Au", "Au", "Au", "Au", "Au", "Au", "Sc", "Sc", "Sc", "Sc", "Sc", "Sc", "Sc", "Sc", "Sc", "Au", "Au", "Au", "Au", "Au", "Au", "Au", "Au", "Au", "Sc", "Sc", "Sc", "Sc", "Sc", "Sc", "Sc", "Sc", "Sc"], "cartesian_positions_angstrom": [[-4.813, 6.319, -17.196], [3.248, 8.994, -17.188], [-0.695, 7.621, -17.145], [0.692, 10.401, -17.254], [-1.96, 11.598, -17.201], [0.606, 3.486, -17.074], [2.252, 6.137, -16.868], [-3.626, 9.157, -16.78], [-2.267, 4.551, -16.564], [-2.842, 6.918, -15.339], [-4.068, 11.616, -15.479], [0.046, 5.487, -15.2], [-1.153, 9.696, -15.164], [-1.768, 2.293, -15.204], [-4.904, 4.34, -15.154], [-5.898, 8.089, -15.082], [-7.624, 5.671, -15.003], [-3.593, 9.255, -13.77], [2.682, 6.434, -13.605], [-0.831, 7.41, -13.265], [0.16, 3.273, -13.196], [-2.364, 11.533, -13.16], [-3.8, 2.217, -13.113], [-2.203, 4.654, -12.944], [-4.562, 6.504, -12.884], [-0.641, 0.51, -12.453], [-6.902, 6.659, -11.504], [0.798, 5.804, -11.566], [-2.439, 6.838, -11.115], [-7.013, 4.062, -10.668], [-4.386, 2.49, -10.271], [1.82, 8.517, -10.198], [-1.858, 4.328, -10.125], [-2.249, 9.093, -9.868], [-6.306, 8.61, -9.815], [-4.388, 4.55, -8.611], [4.031, 8.575, -8.681], [-0.112, 8.637, -8.344], [0.161, 4.297, -8.366], [-4.24, 8.733, -8.221], [0.02, 10.907, -6.932], [-4.316, 6.509, -6.854], [-4.36, 10.945, -6.874], [-0.014, 2.056, -6.98], [-0.002, 6.469, -6.864], [2.168, 6.504, -5.366], [-2.168, 2.168, -5.366], [-2.168, 6.504, -5.366], [-2.168, 10.84, -5.366], [-6.504, 6.504, -5.366], [2.168, 8.672, -3.833], [-2.168, 4.336, -3.833], [-2.168, 8.672, -3.833], [-6.504, 4.336, -3.833], [-6.504, 8.672, -3.833], [-4.336, 8.672, -2.3], [0.0, 0.0, -2.3], [0.0, 4.336, -2.3], [0.0, 8.672, -2.3], [-4.336, 4.336, -2.3], [-4.336, 10.84, -0.766], [0.0, 2.168, -0.766], [0.0, 6.504, -0.766], [0.0, 10.84, -0.766], [-4.336, 6.504, -0.766], [-2.168, 6.504, 0.766], [-2.168, 10.84, 0.766], [-6.504, 6.504, 0.766], [2.168, 6.504, 0.766], [-2.168, 2.168, 0.766], [-2.168, 8.672, 2.3], [-6.504, 4.336, 2.3], [-6.504, 8.672, 2.3], [2.168, 8.672, 2.3], [-2.168, 4.336, 2.3], [0.0, 4.336, 3.833], [0.0, 8.672, 3.833], [-4.336, 4.336, 3.833], [-4.336, 8.672, 3.833], [0.0, 0.0, 3.833], [0.0, 6.504, 5.366], [0.0, 10.84, 5.366], [-4.336, 6.504, 5.366], [-4.336, 10.84, 5.366], [0.0, 2.168, 5.366], [-6.56, 6.453, 6.911], [2.158, 6.509, 6.826], [-2.186, 2.112, 6.988], [-2.128, 6.558, 6.921], [-2.142, 10.792, 6.872], [1.993, 4.403, 8.403], [2.144, 8.552, 8.488], [-2.017, 8.695, 8.492], [-2.313, 4.426, 8.517], [-6.422, 4.135, 8.603], [-4.581, 6.475, 9.005], [-4.342, 9.378, 9.715], [-4.355, 11.898, 9.852], [-0.206, 4.259, 10.482], [0.163, 9.223, 10.568], [-5.154, 3.272, 11.095], [-1.566, 1.802, 11.154], [-3.08, 5.081, 11.177], [-6.617, 6.816, 11.184], [1.039, 6.598, 11.428], [-3.844, 7.63, 11.482], [-7.577, 4.26, 11.93], [-2.773, 10.436, 12.992], [-1.466, 6.457, 13.202], [2.769, 8.215, 13.136], [-2.809, 3.197, 13.324], [2.177, 4.705, 13.274], [-5.297, 5.352, 13.294], [0.216, 2.196, 13.43], [-0.155, 9.246, 13.527], [-3.776, 7.98, 14.03], [-7.671, 4.141, 14.716], [-0.528, 4.384, 14.886], [-4.872, 10.389, 14.979], [-5.036, 2.954, 15.085], [0.894, 6.943, 15.079], [-3.304, 5.486, 15.263], [-1.725, 1.399, 15.335], [-6.465, 7.053, 15.346], [-4.166, 7.89, 16.799], [-1.239, 6.437, 16.853], [1.695, 5.016, 16.833], [-5.642, 4.904, 16.867], [-2.676, 3.468, 16.914], [0.216, 2.039, 17.023], [-2.77, 10.744, 16.823], [0.166, 9.267, 16.6], [3.106, 7.84, 16.911], [-4.84, 10.009, 18.766], [-1.927, 8.624, 18.486], [0.888, 7.182, 18.717], [-6.251, 7.144, 18.682], [-3.459, 5.685, 18.487], [-0.476, 4.291, 18.505], [-7.727, 4.189, 18.747], [-4.871, 2.678, 18.579], [-2.135, 1.263, 18.581], [-4.081, 7.769, 20.37], [-1.304, 6.336, 20.371], [1.58, 4.943, 20.38], [-5.503, 4.934, 20.418], [-2.662, 3.514, 20.402], [0.141, 2.1, 20.426], [-2.628, 10.744, 20.457], [0.206, 9.337, 20.484], [3.06, 7.9, 20.446], [-4.866, 9.928, 21.984], [-1.99, 8.472, 22.11], [0.82, 7.067, 22.093], [-6.293, 7.139, 22.101], [-3.327, 5.596, 22.379], [-0.605, 4.272, 22.357], [-7.734, 4.32, 22.152], [-4.7, 2.878, 22.285], [-1.933, 1.538, 22.388], [-4.162, 7.895, 23.97], [-1.232, 6.51, 24.081], [1.729, 4.998, 23.907], [-5.595, 5.043, 23.957], [-2.702, 3.481, 24.436], [0.293, 2.136, 24.034], [-2.715, 10.69, 23.831], [0.213, 9.272, 23.936], [3.069, 7.772, 23.789]]}}, {"contact_face": "(110)", "contact_strains_percent": [1.3, -4.5], "area_angstrom2": 94.0, "formula": "Au36Ga40Sb45Sc39", "electron_barrier_eV": 0.42, "hole_barrier_eV": 0.11, "interface_energy_J_per_m2": 0.28, "rough_electron_barriers_at_the_semiconductors_upper_and_lower_faces_from_the_field_in_its_middle_eV": [0.14, 0.7], "k_mesh": [4, 4, 1], "largest_force_eV_per_angstrom": 0.078, "relaxation_settled": true, "thickest_mixed_layer_angstrom": 2.5, "contact_atoms": 75, "contact_atoms_over_3.6_angstrom_from_the_semiconductors": 45, "structure_from_the_learned_potential": {"lattice_angstrom": [[4.336, 8.672, 0.0], [-8.672, 4.336, 0.0], [-3.081, 1.77, 41.536]], "species": ["Au", "Sc", "Sc", "Sc", "Sc", "Au", "Sc", "Sc", "Au", "Au", "Au", "Au", "Au", "Au", "Au", "Au", "Au", "Sc", "Au", "Sb", "Sc", "Sc", "Sc", "Sc", "Sb", "Sb", "Ga", "Sc", "Sc", "Sb", "Sb", "Ga", "Ga", "Ga", "Ga", "Sb", "Sb", "Sb", "Sb", "Sb", "Ga", "Ga", "Ga", "Ga", "Ga", "Sb", "Sb", "Sb", "Sb", "Sb", "Ga", "Ga", "Ga", "Ga", "Ga", "Sb", "Sb", "Sb", "Sb", "Sb", "Ga", "Ga", "Ga", "Ga", "Ga", "Sb", "Sb", "Sb", "Sb", "Sb", "Ga", "Ga", "Ga", "Ga", "Ga", "Sb", "Sb", "Sb", "Sb", "Sb", "Ga", "Ga", "Ga", "Ga", "Ga", "Sb", "Sb", "Sb", "Sb", "Sb", "Ga", "Ga", "Ga", "Ga", "Ga", "Sb", "Sb", "Sb", "Sb", "Sb", "Ga", "Ga", "Ga", "Ga", "Ga", "Sb", "Sc", "Sb", "Sc", "Sb", "Sb", "Sb", "Sc", "Sc", "Sc", "Sc", "Sc", "Sc", "Au", "Au", "Au", "Au", "Au", "Au", "Au", "Au", "Au", "Au", "Au", "Au", "Sc", "Sc", "Sc", "Sc", "Sc", "Sc", "Sc", "Au", "Sc", "Au", "Sc", "Au", "Sc", "Au", "Sc", "Au", "Sc", "Au", "Sc", "Au", "Sc", "Au", "Sc", "Au", "Sc", "Au", "Sc", "Au", "Sc", "Au"], "cartesian_positions_angstrom": [[-5.518, 6.359, -17.941], [-5.162, 3.508, -17.902], [-0.179, 6.548, -17.837], [-2.381, 2.13, -17.81], [-8.134, 5.13, -17.812], [0.093, 3.695, -17.63], [-3.018, 7.957, -17.747], [-5.904, 9.3, -17.716], [-3.45, 10.86, -17.588], [2.368, 7.928, -17.544], [-2.546, 4.992, -17.308], [-0.491, 9.362, -17.335], [-6.645, 4.17, -15.65], [1.371, 5.871, -15.564], [-3.728, 3.026, -15.523], [-1.636, 7.151, -15.493], [-1.066, 1.355, -15.498], [-4.387, 5.887, -15.36], [-4.365, 8.834, -15.314], [-7.141, 7.172, -15.256], [-4.861, 11.69, -15.055], [-1.951, 10.151, -15.02], [-1.176, 4.161, -14.761], [0.889, 8.629, -14.839], [-0.175, 6.353, -13.028], [0.015, 10.763, -12.949], [-0.032, 1.784, -12.949], [-6.411, 8.808, -12.897], [-6.476, 4.155, -12.811], [-3.95, 10.369, -12.633], [-4.456, 6.476, -12.63], [2.516, 7.837, -12.573], [-2.036, 2.413, -11.565], [-2.207, 6.649, -11.207], [-6.751, 6.442, -11.124], [2.207, 8.804, -10.082], [-2.15, 9.0, -10.074], [2.109, 4.499, -9.968], [-6.517, 4.063, -9.915], [-2.178, 4.407, -9.848], [-0.033, 8.663, -8.536], [-4.288, 8.67, -8.521], [4.312, 8.629, -8.457], [0.01, 4.34, -8.372], [-4.376, 4.325, -8.372], [0.017, 10.798, -6.893], [-4.342, 6.533, -6.907], [-4.358, 10.81, -6.897], [0.004, 2.134, -6.895], [0.008, 6.537, -6.897], [2.168, 6.504, -5.366], [-2.168, 2.168, -5.366], [-2.168, 6.504, -5.366], [-2.168, 10.84, -5.366], [-6.504, 6.504, -5.366], [2.168, 8.672, -3.833], [-2.168, 4.336, -3.833], [-2.168, 8.672, -3.833], [-6.504, 4.336, -3.833], [-6.504, 8.672, -3.833], [-4.336, 8.672, -2.3], [0.0, 0.0, -2.3], [0.0, 4.336, -2.3], [0.0, 8.672, -2.3], [-4.336, 4.336, -2.3], [-4.336, 10.84, -0.766], [0.0, 2.168, -0.766], [0.0, 6.504, -0.766], [0.0, 10.84, -0.766], [-4.336, 6.504, -0.766], [-2.168, 6.504, 0.766], [-2.168, 10.84, 0.766], [-6.504, 6.504, 0.766], [2.168, 6.504, 0.766], [-2.168, 2.168, 0.766], [-2.168, 8.672, 2.3], [-6.504, 4.336, 2.3], [-6.504, 8.672, 2.3], [2.168, 8.672, 2.3], [-2.168, 4.336, 2.3], [0.0, 4.336, 3.833], [0.0, 8.672, 3.833], [-4.336, 4.336, 3.833], [-4.336, 8.672, 3.833], [0.0, 0.0, 3.833], [0.0, 6.504, 5.366], [0.0, 10.84, 5.366], [-4.336, 6.504, 5.366], [-4.336, 10.84, 5.366], [0.0, 2.168, 5.366], [-6.514, 6.437, 6.904], [2.168, 6.593, 6.909], [-2.161, 2.1, 6.916], [-2.157, 6.534, 6.85], [-2.185, 10.887, 6.922], [-6.391, 8.658, 8.323], [-2.083, 4.362, 8.355], [-2.209, 8.668, 8.392], [2.436, 8.693, 8.534], [-6.701, 4.334, 8.566], [0.023, 8.73, 9.708], [-4.395, 4.292, 9.769], [0.178, 4.318, 9.809], [-4.323, 8.545, 9.982], [-7.156, 4.209, 11.355], [0.111, 6.516, 11.328], [2.277, 8.53, 11.483], [-4.336, 2.169, 11.513], [-2.191, 4.651, 11.516], [-0.336, 2.322, 11.552], [-4.552, 6.409, 11.567], [-4.411, 10.623, 11.598], [-3.299, 8.293, 13.592], [-5.329, 4.024, 13.639], [2.427, 5.497, 13.712], [-2.506, 2.378, 13.834], [0.412, 0.938, 13.911], [-0.368, 6.881, 14.081], [-0.033, 3.897, 14.194], [-5.839, 6.912, 14.226], [-2.778, 5.329, 14.25], [-0.78, 9.73, 14.274], [2.175, 8.282, 14.339], [-3.533, 11.118, 14.32], [-4.707, 9.002, 16.068], [-4.0, 3.236, 16.176], [-6.759, 4.628, 16.203], [-1.998, 7.581, 16.241], [-1.082, 1.76, 16.283], [1.231, 6.127, 16.322], [1.445, 3.227, 16.499], [-4.37, 6.125, 16.506], [-1.433, 4.649, 16.515], [-2.159, 10.428, 16.567], [3.675, 7.544, 16.59], [0.7, 9.028, 16.578], [-5.41, 3.918, 18.772], [-2.928, 5.397, 19.054], [-3.246, 8.29, 18.791], [-0.679, 9.708, 19.127], [0.384, 1.06, 18.793], [-5.725, 6.807, 19.066], [2.548, 5.353, 18.796], [-3.622, 11.167, 19.106], [-2.517, 2.497, 18.787], [0.005, 3.92, 19.088], [-0.362, 6.824, 18.75], [2.166, 8.282, 19.103], [-2.16, 10.46, 21.471], [-3.955, 3.196, 21.137], [-4.335, 6.086, 21.516], [-1.791, 7.559, 21.136], [3.61, 7.516, 21.466], [-6.859, 4.652, 21.137], [1.528, 3.212, 21.412], [-4.664, 9.002, 21.185], [0.715, 8.979, 21.521], [-1.09, 1.786, 21.193], [-1.464, 4.701, 21.382], [1.071, 6.115, 21.139]]}, "structure_relaxed_in_r2scan": {"lattice_angstrom": [[4.336, 8.672, 0.0], [-8.672, 4.336, 0.0], [-3.072, 1.758, 41.481]], "species": ["Au", "Sc", "Sc", "Sc", "Sc", "Au", "Sc", "Sc", "Au", "Au", "Au", "Au", "Au", "Au", "Au", "Au", "Au", "Sc", "Au", "Sb", "Sc", "Sc", "Sc", "Sc", "Sb", "Sb", "Ga", "Sc", "Sc", "Sb", "Sb", "Ga", "Ga", "Ga", "Ga", "Sb", "Sb", "Sb", "Sb", "Sb", "Ga", "Ga", "Ga", "Ga", "Ga", "Sb", "Sb", "Sb", "Sb", "Sb", "Ga", "Ga", "Ga", "Ga", "Ga", "Sb", "Sb", "Sb", "Sb", "Sb", "Ga", "Ga", "Ga", "Ga", "Ga", "Sb", "Sb", "Sb", "Sb", "Sb", "Ga", "Ga", "Ga", "Ga", "Ga", "Sb", "Sb", "Sb", "Sb", "Sb", "Ga", "Ga", "Ga", "Ga", "Ga", "Sb", "Sb", "Sb", "Sb", "Sb", "Ga", "Ga", "Ga", "Ga", "Ga", "Sb", "Sb", "Sb", "Sb", "Sb", "Ga", "Ga", "Ga", "Ga", "Ga", "Sb", "Sc", "Sb", "Sc", "Sb", "Sb", "Sb", "Sc", "Sc", "Sc", "Sc", "Sc", "Sc", "Au", "Au", "Au", "Au", "Au", "Au", "Au", "Au", "Au", "Au", "Au", "Au", "Sc", "Sc", "Sc", "Sc", "Sc", "Sc", "Sc", "Au", "Sc", "Au", "Sc", "Au", "Sc", "Au", "Sc", "Au", "Sc", "Au", "Sc", "Au", "Sc", "Au", "Sc", "Au", "Sc", "Au", "Sc", "Au", "Sc", "Au"], "cartesian_positions_angstrom": [[-5.538, 6.343, -17.879], [-5.178, 3.504, -17.892], [-0.185, 6.551, -17.81], [-2.4, 2.134, -17.801], [-8.16, 5.11, -17.835], [0.078, 3.715, -17.571], [-3.021, 7.971, -17.743], [-5.907, 9.337, -17.731], [-3.453, 10.905, -17.592], [2.35, 7.915, -17.481], [-2.559, 5.01, -17.314], [-0.498, 9.364, -17.288], [-6.644, 4.204, -15.626], [1.363, 5.848, -15.543], [-3.75, 3.035, -15.516], [-1.615, 7.154, -15.478], [-1.04, 1.374, -15.523], [-4.326, 5.881, -15.341], [-4.407, 8.864, -15.305], [-7.135, 7.178, -15.282], [-4.855, 11.708, -15.045], [-1.966, 10.15, -15.008], [-1.222, 4.167, -14.809], [0.903, 8.664, -14.868], [-0.184, 6.348, -13.068], [0.035, 10.777, -12.947], [0.01, 1.798, -12.995], [-6.394, 8.78, -12.872], [-6.439, 4.132, -12.804], [-3.968, 10.388, -12.61], [-4.475, 6.453, -12.589], [2.432, 7.788, -12.591], [-2.0, 2.425, -11.573], [-2.208, 6.654, -11.198], [-6.778, 6.439, -11.108], [2.22, 8.803, -10.104], [-2.131, 9.007, -10.066], [2.103, 4.49, -9.959], [-6.511, 4.069, -9.909], [-2.168, 4.411, -9.849], [-0.017, 8.658, -8.53], [-4.282, 8.646, -8.522], [4.311, 8.626, -8.452], [0.008, 4.335, -8.359], [-4.367, 4.329, -8.371], [0.018, 10.795, -6.898], [-4.34, 6.527, -6.898], [-4.357, 10.797, -6.904], [0.0, 2.128, -6.894], [0.012, 6.533, -6.892], [2.168, 6.504, -5.366], [-2.168, 2.168, -5.366], [-2.168, 6.504, -5.366], [-2.168, 10.84, -5.366], [-6.504, 6.504, -5.366], [2.168, 8.672, -3.833], [-2.168, 4.336, -3.833], [-2.168, 8.672, -3.833], [-6.504, 4.336, -3.833], [-6.504, 8.672, -3.833], [-4.336, 8.672, -2.3], [0.0, 0.0, -2.3], [0.0, 4.336, -2.3], [0.0, 8.672, -2.3], [-4.336, 4.336, -2.3], [-4.336, 10.84, -0.766], [0.0, 2.168, -0.766], [0.0, 6.504, -0.766], [0.0, 10.84, -0.766], [-4.336, 6.504, -0.766], [-2.168, 6.504, 0.766], [-2.168, 10.84, 0.766], [-6.504, 6.504, 0.766], [2.168, 6.504, 0.766], [-2.168, 2.168, 0.766], [-2.168, 8.672, 2.3], [-6.504, 4.336, 2.3], [-6.504, 8.672, 2.3], [2.168, 8.672, 2.3], [-2.168, 4.336, 2.3], [0.0, 4.336, 3.833], [0.0, 8.672, 3.833], [-4.336, 4.336, 3.833], [-4.336, 8.672, 3.833], [0.0, 0.0, 3.833], [0.0, 6.504, 5.366], [0.0, 10.84, 5.366], [-4.336, 6.504, 5.366], [-4.336, 10.84, 5.366], [0.0, 2.168, 5.366], [-6.505, 6.437, 6.906], [2.167, 6.594, 6.916], [-2.165, 2.09, 6.905], [-2.157, 6.541, 6.843], [-2.181, 10.905, 6.923], [-6.358, 8.656, 8.334], [-2.038, 4.361, 8.322], [-2.198, 8.675, 8.384], [2.43, 8.694, 8.535], [-6.66, 4.345, 8.584], [0.016, 8.741, 9.719], [-4.324, 4.281, 9.739], [0.188, 4.297, 9.796], [-4.286, 8.53, 10.006], [-7.115, 4.169, 11.39], [0.112, 6.497, 11.344], [2.252, 8.529, 11.517], [-4.373, 2.191, 11.529], [-2.183, 4.655, 11.544], [-0.361, 2.302, 11.557], [-4.555, 6.398, 11.639], [-4.444, 10.631, 11.603], [-3.276, 8.31, 13.667], [-5.394, 3.956, 13.74], [2.411, 5.487, 13.754], [-2.522, 2.389, 13.895], [0.397, 0.961, 13.955], [-0.358, 6.869, 14.099], [-0.053, 3.895, 14.17], [-5.834, 6.916, 14.222], [-2.825, 5.327, 14.216], [-0.764, 9.698, 14.272], [2.187, 8.301, 14.321], [-3.618, 11.124, 14.328], [-4.729, 9.006, 16.068], [-4.003, 3.241, 16.185], [-6.767, 4.647, 16.197], [-2.036, 7.571, 16.205], [-1.112, 1.77, 16.284], [1.257, 6.153, 16.328], [1.425, 3.235, 16.503], [-4.386, 6.124, 16.529], [-1.447, 4.679, 16.489], [-2.174, 10.429, 16.554], [3.67, 7.558, 16.615], [0.677, 9.008, 16.585], [-5.414, 3.9, 18.771], [-2.936, 5.39, 19.041], [-3.247, 8.288, 18.78], [-0.697, 9.702, 19.094], [0.373, 1.064, 18.798], [-5.748, 6.798, 19.043], [2.536, 5.339, 18.799], [-3.611, 11.16, 19.091], [-2.513, 2.5, 18.769], [0.003, 3.92, 19.089], [-0.384, 6.807, 18.752], [2.147, 8.26, 19.081], [-2.172, 10.451, 21.45], [-3.967, 3.194, 21.111], [-4.335, 6.077, 21.465], [-1.804, 7.564, 21.125], [3.607, 7.51, 21.426], [-6.857, 4.644, 21.112], [1.506, 3.211, 21.392], [-4.66, 8.992, 21.157], [0.701, 8.978, 21.46], [-1.092, 1.79, 21.17], [-1.471, 4.696, 21.36], [1.065, 6.097, 21.133]]}}, {"contact_face": "(210)", "contact_strains_percent": [4.6, -6.4], "area_angstrom2": 75.2, "formula": "Au25Ga28Sb31Sc30", "electron_barrier_eV": 0.35, "hole_barrier_eV": 0.19, "interface_energy_J_per_m2": 0.15, "rough_electron_barriers_at_the_semiconductors_upper_and_lower_faces_from_the_field_in_its_middle_eV": [0.55, 0.15], "depth_of_the_deepest_atom_whose_bonding_differs_from_the_bulks_angstrom": 4.6, "k_mesh": [4, 4, 1], "largest_force_eV_per_angstrom": 0.04, "relaxation_settled": true, "thickest_mixed_layer_angstrom": 1.9, "contact_atoms": 55, "contact_atoms_over_3.6_angstrom_from_the_semiconductors": 28, "structure_from_the_learned_potential": {"lattice_angstrom": [[-8.672, 0.0, 0.0], [-4.336, -8.672, 0.0], [-1.785, -2.316, 36.568]], "species": ["Sc", "Sc", "Sc", "Au", "Au", "Au", "Sc", "Sc", "Sc", "Au", "Au", "Au", "Sb", "Sb", "Sc", "Sb", "Au", "Sc", "Sc", "Sc", "Sb", "Ga", "Ga", "Ga", "Ga", "Sb", "Sb", "Sb", "Sb", "Ga", "Ga", "Ga", "Ga", "Sb", "Sb", "Sb", "Sb", "Ga", "Ga", "Ga", "Ga", "Sb", "Sb", "Sb", "Sb", "Ga", "Ga", "Ga", "Ga", "Sb", "Sb", "Sb", "Sb", "Ga", "Ga", "Ga", "Ga", "Sb", "Sb", "Sb", "Sb", "Ga", "Ga", "Ga", "Ga", "Sb", "Sb", "Sb", "Sb", "Ga", "Ga", "Ga", "Sb", "Ga", "Sc", "Sc", "Sc", "Sb", "Sb", "Sc", "Sc", "Au", "Au", "Au", "Sc", "Au", "Sc", "Sc", "Au", "Au", "Sc", "Sc", "Sc", "Au", "Au", "Au", "Sc", "Sc", "Sc", "Au", "Au", "Au", "Sc", "Sc", "Sc", "Au", "Au", "Au", "Sc", "Sc", "Sc", "Au", "Au", "Au"], "cartesian_positions_angstrom": [[-9.873, -8.312, -14.499], [-11.224, -5.472, -14.475], [-3.994, -2.612, -14.117], [-5.591, -4.877, -14.42], [-7.043, -1.968, -14.256], [-12.772, -7.763, -14.234], [-0.945, -1.287, -12.935], [-6.464, -7.014, -12.859], [-7.914, -4.159, -12.771], [-9.372, -6.498, -12.524], [-3.848, -0.458, -12.358], [-1.953, -3.735, -12.164], [-4.565, -4.918, -11.862], [-6.545, -1.624, -11.53], [-11.724, -7.451, -11.21], [-5.999, -8.577, -10.273], [-6.636, -4.23, -10.108], [-3.856, -2.321, -10.167], [-8.292, -6.594, -9.956], [-8.924, -2.43, -9.93], [-10.758, -4.782, -9.53], [-5.409, -0.068, -8.826], [-4.68, -4.409, -8.372], [-12.332, -8.546, -8.476], [-8.301, -4.427, -8.12], [-4.347, -6.549, -6.861], [-8.632, -6.746, -6.9], [-8.66, -2.064, -6.9], [-4.381, -2.056, -7.018], [-6.504, -2.168, -5.366], [-2.168, -2.168, -5.366], [-6.504, -6.504, -5.366], [-10.84, -6.504, -5.366], [-6.504, 0.0, -3.833], [-2.168, 0.0, -3.833], [-6.504, -4.336, -3.833], [-10.84, -4.336, -3.833], [-4.336, -4.336, -2.3], [-8.672, -4.336, -2.3], [0.0, 0.0, -2.3], [-4.336, 0.0, -2.3], [-4.336, -2.168, -0.766], [-8.672, -2.168, -0.766], [-4.336, -6.504, -0.766], [-8.672, -6.504, -0.766], [-10.84, -6.504, 0.766], [-6.504, -6.504, 0.766], [-6.504, -2.168, 0.766], [-2.168, -2.168, 0.766], [-10.84, -4.336, 2.3], [-6.504, -4.336, 2.3], [-6.504, 0.0, 2.3], [-2.168, 0.0, 2.3], [-4.336, 0.0, 3.833], [0.0, 0.0, 3.833], [-4.336, -4.336, 3.833], [-8.672, -4.336, 3.833], [-8.672, -6.504, 5.366], [-4.336, -6.504, 5.366], [-4.336, -2.168, 5.366], [-8.672, -2.168, 5.366], [-2.179, -2.242, 6.961], [-6.506, -2.307, 6.9], [-10.844, -6.511, 6.906], [-6.493, -6.473, 6.885], [-6.278, -0.066, 8.321], [-6.454, -4.402, 8.525], [-6.467, -8.608, 8.432], [-2.457, -4.442, 8.568], [-8.802, -5.1, 9.736], [-8.465, -7.713, 9.953], [-4.214, -8.229, 9.744], [-4.423, -2.402, 10.886], [-11.982, -6.229, 11.041], [-6.273, -0.273, 11.265], [-6.916, -3.824, 11.398], [-1.969, -3.737, 11.495], [-6.024, -6.555, 12.071], [-8.859, -1.462, 11.804], [-2.985, -0.496, 12.604], [-8.931, -6.268, 12.338], [-11.498, -5.47, 13.566], [-4.678, -2.66, 13.634], [-9.961, -8.387, 13.867], [-4.216, -7.828, 14.049], [-8.971, -4.101, 14.123], [-7.244, -2.005, 14.306], [-5.972, -4.975, 14.535], [-7.251, -7.395, 14.928], [-1.362, -1.317, 15.14], [-9.848, -6.373, 15.688], [-2.894, -3.632, 15.559], [-4.309, -0.872, 15.987], [-3.976, -6.068, 16.394], [-5.918, -3.125, 16.678], [-7.108, -0.143, 16.5], [-7.186, -5.502, 17.534], [-8.636, -2.626, 17.279], [-5.663, -8.206, 17.23], [-10.241, -4.856, 17.971], [-2.662, -2.056, 17.909], [-9.062, -7.721, 18.089], [-4.348, -4.26, 18.847], [-6.003, -1.441, 19.002], [-11.696, -7.176, 18.946], [-6.956, -3.872, 20.007], [-8.888, -0.782, 19.647], [-5.736, -6.59, 19.811], [-10.218, -3.178, 20.26], [-3.069, -0.292, 20.077], [-8.851, -6.005, 20.235], [-4.426, -2.557, 21.32], [-10.047, -8.344, 21.343], [-11.76, -5.385, 21.278]]}, "structure_relaxed_in_r2scan": {"lattice_angstrom": [[-8.672, 0.0, 0.0], [-4.336, -8.672, 0.0], [-1.762, -2.346, 36.594]], "species": ["Sc", "Sc", "Sc", "Au", "Au", "Au", "Sc", "Sc", "Sc", "Au", "Au", "Au", "Sb", "Sb", "Sc", "Sb", "Au", "Sc", "Sc", "Sc", "Sb", "Ga", "Ga", "Ga", "Ga", "Sb", "Sb", "Sb", "Sb", "Ga", "Ga", "Ga", "Ga", "Sb", "Sb", "Sb", "Sb", "Ga", "Ga", "Ga", "Ga", "Sb", "Sb", "Sb", "Sb", "Ga", "Ga", "Ga", "Ga", "Sb", "Sb", "Sb", "Sb", "Ga", "Ga", "Ga", "Ga", "Sb", "Sb", "Sb", "Sb", "Ga", "Ga", "Ga", "Ga", "Sb", "Sb", "Sb", "Sb", "Ga", "Ga", "Ga", "Sb", "Ga", "Sc", "Sc", "Sc", "Sb", "Sb", "Sc", "Sc", "Au", "Au", "Au", "Sc", "Au", "Sc", "Sc", "Au", "Au", "Sc", "Sc", "Sc", "Au", "Au", "Au", "Sc", "Sc", "Sc", "Au", "Au", "Au", "Sc", "Sc", "Sc", "Au", "Au", "Au", "Sc", "Sc", "Sc", "Au", "Au", "Au"], "cartesian_positions_angstrom": [[-9.907, -8.274, -14.589], [-11.128, -5.429, -14.546], [-3.997, -2.599, -14.172], [-5.53, -4.935, -14.407], [-7.046, -1.968, -14.234], [-12.762, -7.723, -14.216], [-1.002, -1.365, -13.024], [-6.495, -7.066, -12.882], [-7.919, -4.204, -12.791], [-9.366, -6.506, -12.55], [-3.913, -0.45, -12.414], [-1.944, -3.826, -12.127], [-4.582, -4.943, -11.841], [-6.567, -1.65, -11.501], [-11.71, -7.44, -11.313], [-6.039, -8.615, -10.301], [-6.63, -4.247, -10.055], [-3.836, -2.316, -10.273], [-8.33, -6.6, -10.015], [-8.935, -2.427, -9.941], [-10.756, -4.772, -9.51], [-5.423, -0.088, -8.822], [-4.66, -4.366, -8.37], [-12.371, -8.548, -8.492], [-8.286, -4.438, -8.102], [-4.353, -6.526, -6.869], [-8.638, -6.752, -6.897], [-8.66, -2.072, -6.902], [-4.379, -2.028, -7.004], [-6.504, -2.168, -5.366], [-2.168, -2.168, -5.366], [-6.504, -6.504, -5.366], [-10.84, -6.504, -5.366], [-6.504, 0.0, -3.833], [-2.168, 0.0, -3.833], [-6.504, -4.336, -3.833], [-10.84, -4.336, -3.833], [-4.336, -4.336, -2.3], [-8.672, -4.336, -2.3], [0.0, 0.0, -2.3], [-4.336, 0.0, -2.3], [-4.336, -2.168, -0.766], [-8.672, -2.168, -0.766], [-4.336, -6.504, -0.766], [-8.672, -6.504, -0.766], [-10.84, -6.504, 0.766], [-6.504, -6.504, 0.766], [-6.504, -2.168, 0.766], [-2.168, -2.168, 0.766], [-10.84, -4.336, 2.3], [-6.504, -4.336, 2.3], [-6.504, 0.0, 2.3], [-2.168, 0.0, 2.3], [-4.336, 0.0, 3.833], [0.0, 0.0, 3.833], [-4.336, -4.336, 3.833], [-8.672, -4.336, 3.833], [-8.672, -6.504, 5.366], [-4.336, -6.504, 5.366], [-4.336, -2.168, 5.366], [-8.672, -2.168, 5.366], [-2.183, -2.247, 6.969], [-6.507, -2.312, 6.896], [-10.84, -6.499, 6.916], [-6.498, -6.458, 6.873], [-6.244, -0.072, 8.305], [-6.45, -4.396, 8.532], [-6.442, -8.601, 8.41], [-2.441, -4.434, 8.607], [-8.778, -5.092, 9.735], [-8.432, -7.742, 9.962], [-4.176, -8.243, 9.713], [-4.428, -2.416, 10.977], [-12.094, -6.179, 11.016], [-6.262, -0.257, 11.27], [-6.914, -3.806, 11.423], [-1.947, -3.713, 11.544], [-6.023, -6.519, 12.088], [-8.835, -1.431, 11.789], [-2.979, -0.449, 12.619], [-8.907, -6.243, 12.313], [-11.428, -5.539, 13.534], [-4.648, -2.641, 13.731], [-9.967, -8.37, 13.854], [-4.221, -7.855, 14.066], [-8.953, -4.087, 14.098], [-7.244, -1.997, 14.31], [-5.966, -4.987, 14.591], [-7.237, -7.416, 14.966], [-1.44, -1.328, 15.072], [-9.793, -6.349, 15.678], [-2.872, -3.684, 15.575], [-4.278, -0.877, 16.016], [-3.906, -6.139, 16.364], [-6.067, -3.059, 16.634], [-7.051, -0.14, 16.508], [-7.225, -5.471, 17.552], [-8.689, -2.594, 17.245], [-5.664, -8.214, 17.194], [-10.228, -4.888, 18.02], [-2.632, -2.1, 17.932], [-9.093, -7.683, 18.101], [-4.364, -4.25, 18.759], [-6.036, -1.415, 19.008], [-11.728, -7.194, 18.912], [-6.929, -3.891, 19.998], [-8.938, -0.775, 19.62], [-5.757, -6.586, 19.819], [-10.173, -3.183, 20.284], [-3.065, -0.3, 20.034], [-8.842, -6.05, 20.308], [-4.409, -2.573, 21.263], [-9.912, -8.438, 21.402], [-11.884, -5.294, 21.087]]}}], "notes_on_the_results": {"notes": ["in cells 1 and 3 the two interfaces together are rich in the semiconductor's anions, as the search could choose among a face's endings and add atoms; a real contact with fewer to draw on could have another barrier", "at electron barriers under 0.20 eV the Fermi level is inside r²SCAN's own conduction band, whose electrons may hold the barrier up", "at hole barriers under −0.07 eV the Fermi level is inside r²SCAN's own valence band, whose holes may hold the barrier up", "in all of its cells the two crystals have mixed, so the interface isn't abrupt: the barrier there is that of the mixed layer found, and not of the contact's own crystal and face, and the interface energy includes the heat of that reaction, as far as this thin cell and short search let it go", "the search could add or remove atoms at the chemical potentials given, as if from a reservoir, and the interface energy includes what that gained; had the two crystals been their only source, with pure elements left over, the same cells would give 0.87 J/m², or less if those elements reacted in turn", "the calculated gap is 0.2 to 0.4 eV narrower than the measured one"]}, "run_times": ["structure search with the learned potential PET-MAD, 4 runs (114 to 169 atoms): 618 to 876 s each on 16 vCPUs (AMD EPYC).", "r²SCAN relaxation in our DFT code, 3 runs (114 to 160 atoms): 154 to 211 s each on 16 vCPUs (AMD EPYC).", "r²SCAN single point in our DFT code (160 atoms): 635 s on 60 vCPUs (AMD EPYC).", "r²SCAN relaxation in our DFT code (169 atoms): 105 s on 60 vCPUs (AMD EPYC).", "r²SCAN single point in our DFT code, 2 runs (160 to 169 atoms): 205 to 207 s each on 60 vCPUs (AMD EPYC).", "r²SCAN single point in our DFT code (114 atoms): 176 s on 16 vCPUs (AMD EPYC)."]}